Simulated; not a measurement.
{"formula": "Pb2O3", "space_group": "R-3", "property": "surface energy and band edges", "of": {"face": "(0 1 -1 8)", "termination": "half a plane of O, with Pb at 0.43 Å, half a plane of O at 0.62 Å and Pb at 0.97 Å beneath it as cut"}, "method": {"name": "r²SCAN on a slab, with HSE06 for the band edges that are marked so", "program": "dft", "known_error": "In our tests on ten faces, ionisation energies were on average 0.4 eV off in HSE06 and 0.8 in r²SCAN, and up to 1.1 and 1.7 too low (MgO), and seven faces' affinities 0.3 and 0.4 eV off on average, and up to 0.9 and 1.2; the surface energy is untested."}, "notes": ["The band edges are the crystal's own, and leave out the face's states in the gap.", "Layers, chains or molecules can stay where the learned potential left them, with forces under the limit, so the outer atoms' moves are unsure.", "The cut isn't flat, but goes round some atoms.", "The cut breaks 4.8 Pb–O (2.18 to 2.28 Å) bonds per nm², for the two new faces together.", "The slab is bare and stoichiometric. A learned potential (PET-OMat) chose its cut and starting positions, from which r²SCAN relaxed it, with its middle held. A reconstruction may have been missed.", "The remaining notes are on the crystal's structure and ground state.", "The gap in r²SCAN is typically 20 to 30% too narrow, by our tests."], "caution": "The crystal's structure or ground state is in some doubt; see the notes after the results.", "values": {"surface_energy_J_per_m2": 0.41, "ionisation_energy_eV": 5.73, "electron_affinity_eV": 3.69, "ionisation_energy_hse06_eV": 6.1, "electron_affinity_hse06_eV": 3.45, "gap_at_face_eV": 1.85, "filled_surface_states_above_valence_top_eV": 0.19, "tensile_surface_stress_averaged_over_directions_N_per_m": -0.3, "outer_atoms_move_out_from_slab_middle_A": {"O": -0.45}}, "structure": {"cell": {"a": 5.693, "c": 19.052}, "sites": [["Pb", "6c", 0, 0, 0.1173], ["Pb", "6c", 0, 0, 0.3356], ["O", "18f", 0.0042, 0.3578, 0.938]], "relaxed_in": "r²SCAN", "starting_structure": "a calculated one from the Open Quantum Materials Database", "slab": {"atoms": 90, "thickness_A": 19.3, "surface_cell": {"a": 5.69, "b": 14.6, "gamma": 90.0}}}, "ground_state": {"method": "r²SCAN", "program": "dft", "energy_above_hull_meV_per_atom": 30, "magnetic_order": "none"}, "notes_on_the_results": {"notes": ["The values leave out spin–orbit coupling, which takes the crystal's gap from 2.04 to 1.98 eV, and can move both band edges.", "Another cut of this face gives 0.32 J/m².", "The remaining notes are on the crystal's structure and ground state.", "Another structure of this formula, one from the Materials Project in space group P2_1/c, lies 21 meV per atom below the crystal."]}, "run_times": {"this_property": ["The learned potential PET-OMat, first guess at the structure, which DFT may not use (10 atoms): 9 s on 4 vCPUs (AMD EPYC).", "The learned potential PET-OMat, screening and relaxations of candidate slabs, 2 runs (at most 128 atoms): 1.7 min (1 face) and 6.7 min (14 faces) on 16 vCPUs (AMD EPYC).", "r²SCAN relaxation in a fixed cell, 6 runs (cell with vacuum): from 10 s (30 atoms, 9 k-points, 6 steps) to 4.9 min (90 atoms, 6 k-points, 10 steps) on 16 vCPUs, summing to 9.5 min.", "r²SCAN single point, 4 runs: from 7 s (10 atoms, 4×4×4 k-mesh) to 27 s (30 atoms, 9 k-points, cell with vacuum) on 4 vCPUs (Intel Xeon), summing to 71 s.", "r²SCAN single point, 7 runs (cell with vacuum): from 14 s (40 atoms, 16 k-points) to 2.0 min (90 atoms, 8 k-points) on 16 vCPUs, summing to 4.5 min.", "r²SCAN single point with band energies, 3 runs (cell with vacuum): from 26 s (40 atoms, 16 k-points, bands at 14 k-points) to 4.5 min (90 atoms, 8 k-points, bands at 22 k-points) on 16 vCPUs (Intel Xeon), summing to 8.0 min.", "r²SCAN single point with band energies, 2 runs (10 atoms, bands at 1 k-point): 5 s (50 k-points) and 6 s (4×4×4 k-mesh) on 4 vCPUs (Intel Xeon).", "HSE06 single point with band energies (10 atoms, 4×4×4 k-mesh, bands at 4 k-points): 17 s on 16 vCPUs (AMD EPYC).", "HSE06 single point, 3 runs (cell with vacuum): from 41 s (30 atoms, 9 k-points) to 4.0 min (60 atoms, 3 k-points) on 16 vCPUs, summing to 5.9 min.", "Together these used 9.8 vCPU-hours.", "These runs were for 3 cuts of its faces together."]}}